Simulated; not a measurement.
{"material": "amorphous Hf₀.₅In₀.₅O₁.₅N₀.₁₇ on GaN", "family": "amorphous insulators on GaN and silicon carbide", "design": {"channel": "GaN", "host": "Hf", "guest": "In", "share": 0.5, "nitrogen": 0.1}, "what": "one periodic stack of amorphous Hf₀.₅In₀.₅O₁.₅N₀.₁₇ and GaN(0001), with two interfaces", "formula": "Ga120Hf22In22H18N128O74", "method": "Quenched from the melt with the learned potential PET-MAD, and partly relaxed in r²SCAN with the channel's inner planes held. The barriers use this stack's line-up, HSE06 edges for the channel, and dielectric-dependent PBE0 edges for the vibrating glass. The channel is two mirrored halves, whose backs are capped with hydrogen and face each other across a gap.", "check_against_measurements": {"summary": "Barriers for holes were compared with 18 photoemission values from three groups, mostly of simple oxides on GaN. A change of insulator within one group's values was 0.63 eV off, against 1.03 eV for predicting no change, but among the metal oxides alone it was hardly better than predicting no change. Barriers for electrons failed the same check (1.6 eV off, no better than no change), and oxynitrides, the interface's own dipole and the other properties are unchecked.", "properties": {"barrier for holes": {"bar": "missed, with an error in a change of 0.63 eV, where 0.5 was allowed and predicting no change gives 1.03", "least_change_taken_as_resolved": "0.65 eV"}}, "failed": {"barrier for electrons": "an error in a change of 1.63 eV, against a bar of 0.50 and 1.60 for predicting no change"}}, "known_limit": "Against 12 measured cases on GaN and SiC, ten of this method's conduction edges were within about 0.8 eV, as often high as low. MgO's was about 3 eV too low, and that of an oxide of Al and Ti 1.5 eV too high. So a change in the barrier for electrons between insulators was no better than predicting none.", "caveats": ["By our own rule, a cell is partly crystallised if its cations' strongest Bragg peak is over half a perfect crystal's. Glassy ones have 0.15 to 0.4 of it, and some lie between.", "The hybrid's gaps of these glasses can miss those of real films by about 2 eV either way. Silica's is 9.9 eV against a measured 8.9 (Afanas'ev and Stesmans, 2000), and MgO's barriers on GaN are 2.3 eV for holes and 0.1 for electrons, against a measured 1.2 and 2.8 (Supardan and colleagues, 2019)."], "against_photoemission": "This very pair wasn't compared. In the check's HfO₂ on GaN, the barrier for holes is 0.31 eV above the median of 2 series of measurements (whose values span 1.3 eV). Nitrogen moves the valence edge, and this design may miss by another amount.", "quench_ps": 13.8, "partly_crystallised": false, "strongest_bragg_peak_of_the_cations": 0.362, "barriers_ev": {"electrons": -0.524, "holes": 0.978}, "r2scan_gap_at_one_k_point_ev": 1.81, "largest_force_left_ev_angstrom": 0.036, "structure_from_learned_potential": {"lattice_angstrom": [[9.567, 5.524, 0.0], [-9.567, 5.524, 0.0], [0.0, 0.0, 47.45]], "sites_fractional": [["Ga", 0.9935, 0.4896, 0.5901], ["Ga", 0.164, 0.8254, 0.5934], ["Ga", 0.9999, 0.9997, 0.5924], ["Ga", 0.1647, 0.3285, 0.5903], ["Ga", 0.3319, 0.6658, 0.5931], ["Ga", 0.324, 0.1587, 0.5911], ["Ga", 0.4966, 0.4999, 0.5843], ["Ga", 0.66, 0.8396, 0.5934], ["Ga", 0.4972, 0.0029, 0.5933], ["Ga", 0.666, 0.3404, 0.5944], ["Ga", 0.8292, 0.6679, 0.5936], ["Ga", 0.8314, 0.1666, 0.5836], ["N", 0.1625, 0.6585, 0.5783], ["N", 0.3297, 0.9928, 0.5776], ["N", 0.1627, 0.1638, 0.5765], ["N", 0.3297, 0.4984, 0.5771], ["N", 0.4972, 0.8375, 0.5784], ["N", 0.4966, 0.3312, 0.578], ["N", 0.663, 0.6719, 0.5787], ["N", 0.8305, 0.9983, 0.5774], ["N", 0.6654, 0.1728, 0.5787], ["N", 0.8291, 0.5011, 0.5784], ["N", 0.9978, 0.8293, 0.5783], ["N", 0.9994, 0.3298, 0.5755], ["Ga", 0.1666, 0.6666, 0.5373], ["Ga", 0.3323, 0.9977, 0.5371], ["Ga", 0.1659, 0.1657, 0.5364], ["Ga", 0.3314, 0.5004, 0.5358], ["Ga", 0.4997, 0.8341, 0.5374], ["Ga", 0.4995, 0.3311, 0.5363], ["Ga", 0.6687, 0.6695, 0.5366], ["Ga", 0.8337, 0.998, 0.5361], ["Ga", 0.6641, 0.1673, 0.5365], ["Ga", 0.8322, 0.5004, 0.5373], ["Ga", 0.0006, 0.8326, 0.5375], ["Ga", 0.0013, 0.3345, 0.535], ["N", 0.0, 0.5, 0.5231], ["N", 0.1667, 0.8333, 0.5231], ["N", 0.0, 0.0, 0.5231], ["N", 0.1667, 0.3333, 0.5231], ["N", 0.3333, 0.6667, 0.5231], ["N", 0.3333, 0.1667, 0.5231], ["N", 0.5, 0.5, 0.5231], ["N", 0.6667, 0.8333, 0.5231], ["N", 0.5, 0.0, 0.5231], ["N", 0.6667, 0.3333, 0.5231], ["N", 0.8333, 0.6667, 0.5231], ["N", 0.8333, 0.1667, 0.5231], ["Ga", 0.0, 0.5, 0.4818], ["Ga", 0.1667, 0.8333, 0.4818], ["Ga", 0.0, 0.0, 0.4818], ["Ga", 0.1667, 0.3333, 0.4818], ["Ga", 0.3333, 0.6667, 0.4818], ["Ga", 0.3333, 0.1667, 0.4818], ["Ga", 0.5, 0.5, 0.4818], ["Ga", 0.6667, 0.8333, 0.4818], ["Ga", 0.5, 0.0, 0.4818], ["Ga", 0.6667, 0.3333, 0.4818], ["Ga", 0.8333, 0.6667, 0.4818], ["Ga", 0.8333, 0.1667, 0.4818], ["N", 0.1667, 0.6667, 0.4684], ["N", 0.3333, 1.0, 0.4684], ["N", 0.1667, 0.1667, 0.4684], ["N", 0.3333, 0.5, 0.4684], ["N", 0.5, 0.8333, 0.4684], ["N", 0.5, 0.3333, 0.4684], ["N", 0.6667, 0.6667, 0.4684], ["N", 0.8333, 1.0, 0.4684], ["N", 0.6667, 0.1667, 0.4684], ["N", 0.8333, 0.5, 0.4684], ["N", 0.0, 0.8333, 0.4684], ["N", 1.0, 0.3333, 0.4684], ["Ga", 0.1667, 0.6667, 0.4271], ["Ga", 0.3333, 1.0, 0.4271], ["Ga", 0.1667, 0.1667, 0.4271], ["Ga", 0.3333, 0.5, 0.4271], ["Ga", 0.5, 0.8333, 0.4271], ["Ga", 0.5, 0.3333, 0.4271], ["Ga", 0.6667, 0.6667, 0.4271], ["Ga", 0.8333, 1.0, 0.4271], ["Ga", 0.6667, 0.1667, 0.4271], ["Ga", 0.8333, 0.5, 0.4271], ["Ga", 0.0, 0.8333, 0.4271], ["Ga", 1.0, 0.3333, 0.4271], ["N", 0.0, 0.5, 0.4136], ["N", 0.1667, 0.8333, 0.4136], ["N", 0.0, 0.0, 0.4136], ["N", 0.1667, 0.3333, 0.4136], ["N", 0.3333, 0.6667, 0.4136], ["N", 0.3333, 0.1667, 0.4136], ["N", 0.5, 0.5, 0.4136], ["N", 0.6667, 0.8333, 0.4136], ["N", 0.5, 0.0, 0.4136], ["N", 0.6667, 0.3333, 0.4136], ["N", 0.8333, 0.6667, 0.4136], ["N", 0.8333, 0.1667, 0.4136], ["Ga", 0.0, 0.5, 0.3724], ["Ga", 0.1667, 0.8333, 0.3724], ["Ga", 0.0, 0.0, 0.3724], ["Ga", 0.1667, 0.3333, 0.3724], ["Ga", 0.3333, 0.6667, 0.3724], ["Ga", 0.3333, 0.1667, 0.3724], ["Ga", 0.5, 0.5, 0.3724], ["Ga", 0.6667, 0.8333, 0.3724], ["Ga", 0.5, 0.0, 0.3724], ["Ga", 0.6667, 0.3333, 0.3724], ["Ga", 0.8333, 0.6667, 0.3724], ["Ga", 0.8333, 0.1667, 0.3724], ["N", 0.1667, 0.6667, 0.3589], ["N", 0.3333, 1.0, 0.3589], ["N", 0.1667, 0.1667, 0.3589], ["N", 0.3333, 0.5, 0.3589], ["N", 0.5, 0.8333, 0.3589], ["N", 0.5, 0.3333, 0.3589], ["N", 0.6667, 0.6667, 0.3589], ["N", 0.8333, 1.0, 0.3589], ["N", 0.6667, 0.1667, 0.3589], ["N", 0.8333, 0.5, 0.3589], ["N", 0.0, 0.8333, 0.3589], ["N", 1.0, 0.3333, 0.3589], ["H", 0.3333, 1.0, 0.3374], ["H", 0.1667, 0.1667, 0.3374], ["H", 0.3333, 0.5, 0.3374], ["H", 0.5, 0.8333, 0.3374], ["H", 0.6667, 0.6667, 0.3374], ["H", 0.6667, 0.1667, 0.3374], ["H", 0.8333, 0.5, 0.3374], ["H", 0.0, 0.8333, 0.3374], ["H", 1.0, 0.3333, 0.3374], ["Ga", 0.0017, 0.5019, 0.9966], ["Ga", 0.1617, 0.8297, 0.0019], ["Ga", 0.0015, 0.0008, 0.9969], ["Ga", 0.1681, 0.3353, 0.9993], ["Ga", 0.3344, 0.6685, 1.0], ["Ga", 0.3315, 0.1677, 0.0005], ["Ga", 0.4999, 0.5, 0.0008], ["Ga", 0.667, 0.8331, 0.0017], ["Ga", 0.4957, 0.9996, 0.0018], ["Ga", 0.673, 0.3338, 0.9991], ["Ga", 0.8271, 0.6663, 0.999], ["Ga", 0.8358, 0.1662, 0.0004], ["N", 0.1655, 0.6646, 0.0136], ["N", 0.3292, 0.0001, 0.0139], ["N", 0.1664, 0.1682, 0.0131], ["N", 0.3339, 0.5002, 0.0137], ["N", 0.4996, 0.8347, 0.0141], ["N", 0.5032, 0.3325, 0.0127], ["N", 0.6636, 0.6658, 0.0143], ["N", 0.8358, 0.0003, 0.0133], ["N", 0.6674, 0.1656, 0.0133], ["N", 0.8356, 0.5015, 0.0126], ["N", 0.9956, 0.8335, 0.0131], ["N", 0.0001, 0.3355, 0.0127], ["Ga", 0.166, 0.6654, 0.0544], ["Ga", 0.3325, 1.0, 0.055], ["Ga", 0.166, 0.1666, 0.0541], ["Ga", 0.3332, 0.4998, 0.0545], ["Ga", 0.4997, 0.8329, 0.0549], ["Ga", 0.5008, 0.3331, 0.0543], ["Ga", 0.6667, 0.6663, 0.055], ["Ga", 0.8346, 0.0005, 0.0544], ["Ga", 0.6674, 0.1671, 0.0546], ["Ga", 0.8346, 0.5006, 0.0538], ["Ga", 0.9988, 0.8338, 0.0541], ["Ga", 0.0004, 0.3346, 0.054], ["N", 0.0, 0.5, 0.0682], ["N", 0.1667, 0.8333, 0.0682], ["N", 0.0, 0.0, 0.0682], ["N", 0.1667, 0.3333, 0.0682], ["N", 0.3333, 0.6667, 0.0682], ["N", 0.3333, 0.1667, 0.0682], ["N", 0.5, 0.5, 0.0682], ["N", 0.6667, 0.8333, 0.0682], ["N", 0.5, 0.0, 0.0682], ["N", 0.6667, 0.3333, 0.0682], ["N", 0.8333, 0.6667, 0.0682], ["N", 0.8333, 0.1667, 0.0682], ["Ga", 0.0, 0.5, 0.1095], ["Ga", 0.1667, 0.8333, 0.1095], ["Ga", 0.0, 0.0, 0.1095], ["Ga", 0.1667, 0.3333, 0.1095], ["Ga", 0.3333, 0.6667, 0.1095], ["Ga", 0.3333, 0.1667, 0.1095], ["Ga", 0.5, 0.5, 0.1095], ["Ga", 0.6667, 0.8333, 0.1095], ["Ga", 0.5, 0.0, 0.1095], ["Ga", 0.6667, 0.3333, 0.1095], ["Ga", 0.8333, 0.6667, 0.1095], ["Ga", 0.8333, 0.1667, 0.1095], ["N", 0.1667, 0.6667, 0.123], ["N", 0.3333, 1.0, 0.123], ["N", 0.1667, 0.1667, 0.123], ["N", 0.3333, 0.5, 0.123], ["N", 0.5, 0.8333, 0.123], ["N", 0.5, 0.3333, 0.123], ["N", 0.6667, 0.6667, 0.123], ["N", 0.8333, 1.0, 0.123], ["N", 0.6667, 0.1667, 0.123], ["N", 0.8333, 0.5, 0.123], ["N", 0.0, 0.8333, 0.123], ["N", 1.0, 0.3333, 0.123], ["Ga", 0.1667, 0.6667, 0.1642], ["Ga", 0.3333, 1.0, 0.1642], ["Ga", 0.1667, 0.1667, 0.1642], ["Ga", 0.3333, 0.5, 0.1642], ["Ga", 0.5, 0.8333, 0.1642], ["Ga", 0.5, 0.3333, 0.1642], ["Ga", 0.6667, 0.6667, 0.1642], ["Ga", 0.8333, 1.0, 0.1642], ["Ga", 0.6667, 0.1667, 0.1642], ["Ga", 0.8333, 0.5, 0.1642], ["Ga", 0.0, 0.8333, 0.1642], ["Ga", 1.0, 0.3333, 0.1642], ["N", 0.0, 0.5, 0.1777], ["N", 0.1667, 0.8333, 0.1777], ["N", 0.0, 0.0, 0.1777], ["N", 0.1667, 0.3333, 0.1777], ["N", 0.3333, 0.6667, 0.1777], ["N", 0.3333, 0.1667, 0.1777], ["N", 0.5, 0.5, 0.1777], ["N", 0.6667, 0.8333, 0.1777], ["N", 0.5, 0.0, 0.1777], ["N", 0.6667, 0.3333, 0.1777], ["N", 0.8333, 0.6667, 0.1777], ["N", 0.8333, 0.1667, 0.1777], ["Ga", 0.0, 0.5, 0.2189], ["Ga", 0.1667, 0.8333, 0.2189], ["Ga", 0.0, 0.0, 0.2189], ["Ga", 0.1667, 0.3333, 0.2189], ["Ga", 0.3333, 0.6667, 0.2189], ["Ga", 0.3333, 0.1667, 0.2189], ["Ga", 0.5, 0.5, 0.2189], ["Ga", 0.6667, 0.8333, 0.2189], ["Ga", 0.5, 0.0, 0.2189], ["Ga", 0.6667, 0.3333, 0.2189], ["Ga", 0.8333, 0.6667, 0.2189], ["Ga", 0.8333, 0.1667, 0.2189], ["N", 0.1667, 0.6667, 0.2324], ["N", 0.3333, 1.0, 0.2324], ["N", 0.1667, 0.1667, 0.2324], ["N", 0.3333, 0.5, 0.2324], ["N", 0.5, 0.8333, 0.2324], ["N", 0.5, 0.3333, 0.2324], ["N", 0.6667, 0.6667, 0.2324], ["N", 0.8333, 1.0, 0.2324], ["N", 0.6667, 0.1667, 0.2324], ["N", 0.8333, 0.5, 0.2324], ["N", 0.0, 0.8333, 0.2324], ["N", 1.0, 0.3333, 0.2324], ["H", 0.3333, 1.0, 0.2539], ["H", 0.1667, 0.1667, 0.2539], ["H", 0.3333, 0.5, 0.2539], ["H", 0.5, 0.8333, 0.2539], ["H", 0.6667, 0.6667, 0.2539], ["H", 0.6667, 0.1667, 0.2539], ["H", 0.8333, 0.5, 0.2539], ["H", 0.0, 0.8333, 0.2539], ["H", 1.0, 0.3333, 0.2539], ["Hf", 0.199, 0.5128, 0.9367], ["Hf", 0.8802, 0.8248, 0.8815], ["O", 0.7411, 0.9809, 0.7348], ["O", 0.9787, 0.848, 0.6805], ["O", 0.0656, 0.4356, 0.779], ["O", 0.0828, 0.1193, 0.7882], ["N", 0.7626, 0.6397, 0.8467], ["O", 0.9491, 0.2784, 0.7371], ["O", 0.4807, 0.9972, 0.9625], ["O", 0.8521, 0.5545, 0.6856], ["Hf", 0.0236, 0.4432, 0.8772], ["In", 0.513, 0.334, 0.9426], ["O", 0.1083, 0.1334, 0.8453], ["In", 0.843, 0.3259, 0.9339], ["O", 0.393, 0.1666, 0.7302], ["O", 0.0529, 0.8198, 0.7952], ["In", 0.3076, 0.987, 0.9428], ["O", 0.3342, 0.6589, 0.9617], ["O", 0.6345, 0.3535, 0.6333], ["O", 0.6213, 0.0835, 0.8547], ["O", 0.4383, 0.9658, 0.7493], ["Hf", 0.1044, 0.278, 0.7637], ["O", 0.7127, 0.6548, 0.9025], ["N", 0.3235, 0.9367, 0.8487], ["O", 0.2159, 0.4814, 0.8546], ["O", 0.3655, 0.6631, 0.6297], ["O", 0.8405, 0.1712, 0.7955], ["In", 0.2356, 0.8451, 0.772], ["O", 0.9178, 0.2914, 0.8477], ["O", 0.8047, 0.6629, 0.9608], ["O", 0.679, 0.3239, 0.9592], ["Hf", 0.4794, 0.1787, 0.7672], ["O", 0.9478, 0.429, 0.6271], ["O", 0.846, 0.8854, 0.7958], ["O", 0.2647, 0.4067, 0.7994], ["O", 0.0356, 0.0926, 0.7364], ["O", 0.7803, 0.9426, 0.6855], ["Hf", 0.1737, 0.8002, 0.8769], ["O", 0.6657, 0.6709, 0.6825], ["N", 0.0277, 0.3306, 0.9101], ["In", 0.2948, 0.2519, 0.7044], ["In", 0.9774, 0.6092, 0.6481], ["O", 0.0409, 0.8547, 0.8544], ["O", 0.6634, 0.8349, 0.9628], ["O", 0.5343, 0.305, 0.9001], ["O", 0.46, 0.8598, 0.6869], ["In", 0.2769, 0.3308, 0.8417], ["O", 0.5095, 0.3587, 0.7827], ["O", 0.8307, 0.1559, 0.9605], ["Hf", 0.6764, 0.7832, 0.8199], ["O", 0.2772, 0.3567, 0.741], ["O", 0.112, 0.54, 0.672], ["O", 0.1533, 0.8255, 0.9628], ["In", 0.639, 0.0063, 0.663], ["O", 0.5496, 0.1201, 0.6859], ["O", 0.2994, 0.7388, 0.7972], ["In", 0.5798, 0.669, 0.9356], ["O", 0.8539, 0.7867, 0.7351], ["In", 0.9384, 0.0915, 0.8211], ["Hf", 0.999, 0.7302, 0.7125], ["Hf", 0.7518, 0.2534, 0.8238], ["O", 0.7033, 0.1261, 0.9092], ["O", 0.196, 0.7992, 0.6974], ["Hf", 0.9137, 0.1271, 0.7079], ["O", 0.8553, 0.4666, 0.8937], ["O", 0.4828, 0.3553, 0.6779], ["N", 0.01, 0.5093, 0.9556], ["Hf", 0.6917, 0.4846, 0.8808], ["O", 0.1807, 0.637, 0.8978], ["O", 0.1427, 0.3255, 0.6276], ["In", 0.6601, 0.0384, 0.7671], ["In", 0.9333, 0.6604, 0.8231], ["O", 0.5049, 0.4942, 0.9615], ["O", 0.1232, 0.8821, 0.7417], ["O", 0.2859, 0.0716, 0.683], ["N", 0.7995, 0.6513, 0.6332], ["O", 0.34, 0.1702, 0.9606], ["In", 0.5832, 0.4477, 0.8223], ["Hf", 0.1455, 0.9655, 0.651], ["O", 0.6856, 0.2422, 0.754], ["In", 0.4377, 0.4969, 0.7677], ["Hf", 0.4676, 0.1317, 0.8691], ["Hf", 0.3814, 0.9827, 0.7083], ["O", 0.5666, 0.8299, 0.9074], ["O", 0.1632, 0.3459, 0.9604], ["Hf", 0.6779, 0.5128, 0.6654], ["O", 0.1082, 0.2464, 0.6879], ["N", 0.9887, 0.9768, 0.6309], ["Hf", 0.822, 0.8385, 0.6529], ["O", 0.0755, 0.6207, 0.8456], ["O", 0.3018, 0.0475, 0.7881], ["In", 0.638, 0.9857, 0.9433], ["O", 0.0216, 0.0162, 0.9588], ["O", 0.8642, 0.9771, 0.9023], ["N", 0.3062, 0.1252, 0.6289], ["O", 0.8303, 0.4401, 0.8017], ["In", 0.4142, 0.6223, 0.8761], ["O", 0.3273, 0.9879, 0.9002], ["O", 0.5705, 0.1165, 0.8014], ["O", 0.0176, 0.7889, 0.9047], ["In", 0.458, 0.9076, 0.823], ["Hf", 0.4721, 0.1874, 0.6538], ["In", 0.9735, 0.6725, 0.9422], ["Hf", 0.043, 0.349, 0.6579], ["In", 0.2903, 0.7307, 0.6612], ["O", 0.6833, 0.8803, 0.6317], ["Hf", 0.6857, 0.7846, 0.7185], ["O", 0.5283, 0.6553, 0.74], ["O", 0.9487, 0.5748, 0.741], ["O", 0.5273, 0.0486, 0.6314], ["In", 0.0048, 0.1567, 0.9351], ["In", 0.1801, 0.5426, 0.8139], ["O", 0.3789, 0.539, 0.9147], ["Hf", 0.6947, 0.9803, 0.8815], ["O", 0.5645, 0.6042, 0.8015], ["O", 0.8062, 0.9319, 0.851], ["N", 0.1579, 0.7973, 0.6341], ["O", 0.3793, 0.2066, 0.8431], ["Hf", 0.9926, 0.9313, 0.7643], ["O", 0.4753, 0.4786, 0.8581], ["O", 0.6003, 0.8848, 0.7983], ["O", 0.5334, 0.7938, 0.8511], ["Hf", 0.8852, 0.4002, 0.7601], ["O", 0.6503, 0.3345, 0.8489], ["O", 0.8524, 0.1985, 0.6726], ["In", 0.1977, 0.0152, 0.8263]]}, "structure_after_r2scan": {"lattice_angstrom": [[9.567, 5.524, 0.0], [-9.567, 5.524, 0.0], [0.0, 0.0, 47.45]], "sites_fractional": [["Ga", 0.9966, 0.4894, 0.5903], ["Ga", 0.1678, 0.826, 0.5933], ["Ga", 0.0037, 1.0, 0.5926], ["Ga", 0.1674, 0.3289, 0.5904], ["Ga", 0.3357, 0.6662, 0.5931], ["Ga", 0.3281, 0.1598, 0.5914], ["Ga", 0.4992, 0.5006, 0.585], ["Ga", 0.6637, 0.8402, 0.5938], ["Ga", 0.5006, 0.0039, 0.5936], ["Ga", 0.6688, 0.3408, 0.5941], ["Ga", 0.8324, 0.6683, 0.5937], ["Ga", 0.8341, 0.1667, 0.5843], ["N", 0.1654, 0.6587, 0.5784], ["N", 0.3333, 0.9939, 0.5777], ["N", 0.1662, 0.1643, 0.5768], ["N", 0.3323, 0.4988, 0.5772], ["N", 0.501, 0.8386, 0.5787], ["N", 0.5001, 0.3325, 0.5781], ["N", 0.666, 0.6723, 0.579], ["N", 0.8339, 0.9989, 0.5777], ["N", 0.6682, 0.1733, 0.5788], ["N", 0.8326, 0.5014, 0.5786], ["N", 0.0009, 0.8297, 0.5783], ["N", 0.0018, 0.3298, 0.5757], ["Ga", 0.167, 0.6666, 0.5373], ["Ga", 0.3328, 0.998, 0.5372], ["Ga", 0.1663, 0.1657, 0.5366], ["Ga", 0.3318, 0.5004, 0.5361], ["Ga", 0.5002, 0.8345, 0.5376], ["Ga", 0.4997, 0.3314, 0.5365], ["Ga", 0.6688, 0.6695, 0.5368], ["Ga", 0.834, 0.9981, 0.5364], ["Ga", 0.6646, 0.1673, 0.5367], ["Ga", 0.8329, 0.5006, 0.5374], ["Ga", 0.0009, 0.8327, 0.5376], ["Ga", 0.0015, 0.3344, 0.5352], ["N", 0.0, 0.5, 0.5231], ["N", 0.1667, 0.8333, 0.5231], ["N", 0.0, 0.0, 0.5231], ["N", 0.1667, 0.3333, 0.5231], ["N", 0.3333, 0.6667, 0.5231], ["N", 0.3333, 0.1667, 0.5231], ["N", 0.5, 0.5, 0.5231], ["N", 0.6667, 0.8333, 0.5231], ["N", 0.5, 0.0, 0.5231], ["N", 0.6667, 0.3333, 0.5231], ["N", 0.8333, 0.6667, 0.5231], ["N", 0.8333, 0.1667, 0.5231], ["Ga", 0.0, 0.5, 0.4818], ["Ga", 0.1667, 0.8333, 0.4818], ["Ga", 0.0, 0.0, 0.4818], ["Ga", 0.1667, 0.3333, 0.4818], ["Ga", 0.3333, 0.6667, 0.4818], ["Ga", 0.3333, 0.1667, 0.4818], ["Ga", 0.5, 0.5, 0.4818], ["Ga", 0.6667, 0.8333, 0.4818], ["Ga", 0.5, 0.0, 0.4818], ["Ga", 0.6667, 0.3333, 0.4818], ["Ga", 0.8333, 0.6667, 0.4818], ["Ga", 0.8333, 0.1667, 0.4818], ["N", 0.1667, 0.6667, 0.4684], ["N", 0.3333, 1.0, 0.4684], ["N", 0.1667, 0.1667, 0.4684], ["N", 0.3333, 0.5, 0.4684], ["N", 0.5, 0.8333, 0.4684], ["N", 0.5, 0.3333, 0.4684], ["N", 0.6667, 0.6667, 0.4684], ["N", 0.8333, 1.0, 0.4684], ["N", 0.6667, 0.1667, 0.4684], ["N", 0.8333, 0.5, 0.4684], ["N", 0.0, 0.8333, 0.4684], ["N", 1.0, 0.3333, 0.4684], ["Ga", 0.1667, 0.6667, 0.4271], ["Ga", 0.3333, 1.0, 0.4271], ["Ga", 0.1667, 0.1667, 0.4271], ["Ga", 0.3333, 0.5, 0.4271], ["Ga", 0.5, 0.8333, 0.4271], ["Ga", 0.5, 0.3333, 0.4271], ["Ga", 0.6667, 0.6667, 0.4271], ["Ga", 0.8333, 1.0, 0.4271], ["Ga", 0.6667, 0.1667, 0.4271], ["Ga", 0.8333, 0.5, 0.4271], ["Ga", 0.0, 0.8333, 0.4271], ["Ga", 1.0, 0.3333, 0.4271], ["N", 0.0, 0.5, 0.4136], ["N", 0.1667, 0.8333, 0.4136], ["N", 0.0, 0.0, 0.4136], ["N", 0.1667, 0.3333, 0.4136], ["N", 0.3333, 0.6667, 0.4136], ["N", 0.3333, 0.1667, 0.4136], ["N", 0.5, 0.5, 0.4136], ["N", 0.6667, 0.8333, 0.4136], ["N", 0.5, 0.0, 0.4136], ["N", 0.6667, 0.3333, 0.4136], ["N", 0.8333, 0.6667, 0.4136], ["N", 0.8333, 0.1667, 0.4136], ["Ga", 0.0, 0.5, 0.3724], ["Ga", 0.1667, 0.8333, 0.3724], ["Ga", 0.0, 0.0, 0.3724], ["Ga", 0.1667, 0.3333, 0.3724], ["Ga", 0.3333, 0.6667, 0.3724], ["Ga", 0.3333, 0.1667, 0.3724], ["Ga", 0.5, 0.5, 0.3724], ["Ga", 0.6667, 0.8333, 0.3724], ["Ga", 0.5, 0.0, 0.3724], ["Ga", 0.6667, 0.3333, 0.3724], ["Ga", 0.8333, 0.6667, 0.3724], ["Ga", 0.8333, 0.1667, 0.3724], ["N", 0.1667, 0.6667, 0.3589], ["N", 0.3333, 1.0, 0.3589], ["N", 0.1667, 0.1667, 0.3589], ["N", 0.3333, 0.5, 0.3589], ["N", 0.5, 0.8333, 0.3589], ["N", 0.5, 0.3333, 0.3589], ["N", 0.6667, 0.6667, 0.3589], ["N", 0.8333, 1.0, 0.3589], ["N", 0.6667, 0.1667, 0.3589], ["N", 0.8333, 0.5, 0.3589], ["N", 0.0, 0.8333, 0.3589], ["N", 1.0, 0.3333, 0.3589], ["H", 0.3333, 1.0, 0.3374], ["H", 0.1667, 0.1667, 0.3374], ["H", 0.3333, 0.5, 0.3374], ["H", 0.5, 0.8333, 0.3374], ["H", 0.6667, 0.6667, 0.3374], ["H", 0.6667, 0.1667, 0.3374], ["H", 0.8333, 0.5, 0.3374], ["H", 0.0, 0.8333, 0.3374], ["H", 1.0, 0.3333, 0.3374], ["Ga", 0.0023, 0.5022, 0.9964], ["Ga", 0.1611, 0.8292, 0.0022], ["Ga", 0.002, 0.0018, 0.9974], ["Ga", 0.1693, 0.3366, 0.9998], ["Ga", 0.3339, 0.6698, 0.001], ["Ga", 0.3319, 0.1681, 0.0007], ["Ga", 0.5006, 0.4999, 0.0012], ["Ga", 0.6671, 0.8345, 0.0026], ["Ga", 0.497, 0.0002, 0.0019], ["Ga", 0.6736, 0.334, 0.9992], ["Ga", 0.8276, 0.6676, 0.9989], ["Ga", 0.8361, 0.1664, 0.0001], ["N", 0.1644, 0.6646, 0.0141], ["N", 0.3296, 0.0, 0.0138], ["N", 0.1672, 0.1691, 0.0132], ["N", 0.3352, 0.5016, 0.0138], ["N", 0.4999, 0.8357, 0.0146], ["N", 0.5036, 0.3323, 0.0129], ["N", 0.6647, 0.6665, 0.0144], ["N", 0.8368, 0.0017, 0.0136], ["N", 0.6685, 0.1663, 0.0133], ["N", 0.8359, 0.5031, 0.0123], ["N", 0.9954, 0.8338, 0.0132], ["N", 0.0005, 0.3357, 0.0126], ["Ga", 0.1655, 0.6653, 0.0547], ["Ga", 0.3326, 0.0, 0.055], ["Ga", 0.1661, 0.1668, 0.0543], ["Ga", 0.3333, 0.4999, 0.0547], ["Ga", 0.4996, 0.8333, 0.0553], ["Ga", 0.5009, 0.3331, 0.0544], ["Ga", 0.667, 0.6664, 0.0551], ["Ga", 0.835, 0.001, 0.0545], ["Ga", 0.6676, 0.1671, 0.0546], ["Ga", 0.8347, 0.5009, 0.0537], ["Ga", 0.9985, 0.8337, 0.0543], ["Ga", 0.0002, 0.3345, 0.0539], ["N", 0.0, 0.5, 0.0682], ["N", 0.1667, 0.8333, 0.0682], ["N", 0.0, 0.0, 0.0682], ["N", 0.1667, 0.3333, 0.0682], ["N", 0.3333, 0.6667, 0.0682], ["N", 0.3333, 0.1667, 0.0682], ["N", 0.5, 0.5, 0.0682], ["N", 0.6667, 0.8333, 0.0682], ["N", 0.5, 0.0, 0.0682], ["N", 0.6667, 0.3333, 0.0682], ["N", 0.8333, 0.6667, 0.0682], ["N", 0.8333, 0.1667, 0.0682], ["Ga", 0.0, 0.5, 0.1095], ["Ga", 0.1667, 0.8333, 0.1095], ["Ga", 0.0, 0.0, 0.1095], ["Ga", 0.1667, 0.3333, 0.1095], ["Ga", 0.3333, 0.6667, 0.1095], ["Ga", 0.3333, 0.1667, 0.1095], ["Ga", 0.5, 0.5, 0.1095], ["Ga", 0.6667, 0.8333, 0.1095], ["Ga", 0.5, 0.0, 0.1095], ["Ga", 0.6667, 0.3333, 0.1095], ["Ga", 0.8333, 0.6667, 0.1095], ["Ga", 0.8333, 0.1667, 0.1095], ["N", 0.1667, 0.6667, 0.123], ["N", 0.3333, 1.0, 0.123], ["N", 0.1667, 0.1667, 0.123], ["N", 0.3333, 0.5, 0.123], ["N", 0.5, 0.8333, 0.123], ["N", 0.5, 0.3333, 0.123], ["N", 0.6667, 0.6667, 0.123], ["N", 0.8333, 1.0, 0.123], ["N", 0.6667, 0.1667, 0.123], ["N", 0.8333, 0.5, 0.123], ["N", 0.0, 0.8333, 0.123], ["N", 1.0, 0.3333, 0.123], ["Ga", 0.1667, 0.6667, 0.1642], ["Ga", 0.3333, 1.0, 0.1642], ["Ga", 0.1667, 0.1667, 0.1642], ["Ga", 0.3333, 0.5, 0.1642], ["Ga", 0.5, 0.8333, 0.1642], ["Ga", 0.5, 0.3333, 0.1642], ["Ga", 0.6667, 0.6667, 0.1642], ["Ga", 0.8333, 1.0, 0.1642], ["Ga", 0.6667, 0.1667, 0.1642], ["Ga", 0.8333, 0.5, 0.1642], ["Ga", 0.0, 0.8333, 0.1642], ["Ga", 1.0, 0.3333, 0.1642], ["N", 0.0, 0.5, 0.1777], ["N", 0.1667, 0.8333, 0.1777], ["N", 0.0, 0.0, 0.1777], ["N", 0.1667, 0.3333, 0.1777], ["N", 0.3333, 0.6667, 0.1777], ["N", 0.3333, 0.1667, 0.1777], ["N", 0.5, 0.5, 0.1777], ["N", 0.6667, 0.8333, 0.1777], ["N", 0.5, 0.0, 0.1777], ["N", 0.6667, 0.3333, 0.1777], ["N", 0.8333, 0.6667, 0.1777], ["N", 0.8333, 0.1667, 0.1777], ["Ga", 0.0, 0.5, 0.2189], ["Ga", 0.1667, 0.8333, 0.2189], ["Ga", 0.0, 0.0, 0.2189], ["Ga", 0.1667, 0.3333, 0.2189], ["Ga", 0.3333, 0.6667, 0.2189], ["Ga", 0.3333, 0.1667, 0.2189], ["Ga", 0.5, 0.5, 0.2189], ["Ga", 0.6667, 0.8333, 0.2189], ["Ga", 0.5, 0.0, 0.2189], ["Ga", 0.6667, 0.3333, 0.2189], ["Ga", 0.8333, 0.6667, 0.2189], ["Ga", 0.8333, 0.1667, 0.2189], ["N", 0.1667, 0.6667, 0.2324], ["N", 0.3333, 1.0, 0.2324], ["N", 0.1667, 0.1667, 0.2324], ["N", 0.3333, 0.5, 0.2324], ["N", 0.5, 0.8333, 0.2324], ["N", 0.5, 0.3333, 0.2324], ["N", 0.6667, 0.6667, 0.2324], ["N", 0.8333, 1.0, 0.2324], ["N", 0.6667, 0.1667, 0.2324], ["N", 0.8333, 0.5, 0.2324], ["N", 0.0, 0.8333, 0.2324], ["N", 1.0, 0.3333, 0.2324], ["H", 0.3333, 1.0, 0.2539], ["H", 0.1667, 0.1667, 0.2539], ["H", 0.3333, 0.5, 0.2539], ["H", 0.5, 0.8333, 0.2539], ["H", 0.6667, 0.6667, 0.2539], ["H", 0.6667, 0.1667, 0.2539], ["H", 0.8333, 0.5, 0.2539], ["H", 0.0, 0.8333, 0.2539], ["H", 1.0, 0.3333, 0.2539], ["Hf", 0.2149, 0.5188, 0.9371], ["Hf", 0.904, 0.8315, 0.8809], ["O", 0.7655, 0.9846, 0.7367], ["O", 0.9911, 0.8494, 0.6802], ["O", 0.0797, 0.4389, 0.7811], ["O", 0.0721, 0.109, 0.7901], ["N", 0.7898, 0.6502, 0.8459], ["O", 0.9663, 0.2819, 0.7384], ["O", 0.4835, 0.9979, 0.9627], ["O", 0.8642, 0.5585, 0.6861], ["Hf", 0.0376, 0.4504, 0.8785], ["In", 0.5141, 0.331, 0.9426], ["O", 0.1451, 0.1577, 0.8467], ["In", 0.8446, 0.3257, 0.933], ["O", 0.4073, 0.1706, 0.7306], ["O", 0.0846, 0.838, 0.7965], ["In", 0.3076, 0.9842, 0.9437], ["O", 0.326, 0.6666, 0.963], ["O", 0.6426, 0.3572, 0.6332], ["O", 0.648, 0.0911, 0.8541], ["O", 0.4577, 0.9735, 0.7494], ["Hf", 0.1167, 0.277, 0.7652], ["O", 0.739, 0.6647, 0.902], ["N", 0.3482, 0.9387, 0.8497], ["O", 0.248, 0.4936, 0.8559], ["O", 0.3731, 0.6643, 0.6296], ["O", 0.8569, 0.1788, 0.7965], ["In", 0.2609, 0.8574, 0.7729], ["O", 0.9432, 0.3022, 0.8468], ["O", 0.8079, 0.6686, 0.96], ["O", 0.682, 0.325, 0.9595], ["Hf", 0.4999, 0.1881, 0.7667], ["O", 0.9562, 0.4317, 0.6277], ["O", 0.8429, 0.8348, 0.7908], ["O", 0.2735, 0.3985, 0.8006], ["O", 0.0577, 0.099, 0.7368], ["O", 0.7941, 0.9467, 0.6865], ["Hf", 0.1978, 0.8071, 0.8783], ["O", 0.6781, 0.6742, 0.6836], ["N", 0.0344, 0.331, 0.9102], ["In", 0.3081, 0.2574, 0.7054], ["In", 0.9861, 0.6139, 0.6479], ["O", 0.0711, 0.8694, 0.8553], ["O", 0.6617, 0.8355, 0.964], ["O", 0.5514, 0.3026, 0.901], ["O", 0.4729, 0.8642, 0.6871], ["In", 0.3244, 0.3519, 0.843], ["O", 0.5411, 0.3757, 0.7802], ["O", 0.8313, 0.155, 0.9601], ["Hf", 0.6995, 0.7875, 0.8188], ["O", 0.2918, 0.3612, 0.7428], ["O", 0.1249, 0.5462, 0.6722], ["O", 0.1497, 0.8242, 0.9633], ["In", 0.6519, 0.0114, 0.6635], ["O", 0.5629, 0.1247, 0.6862], ["O", 0.3175, 0.7419, 0.7978], ["In", 0.6213, 0.6746, 0.9376], ["O", 0.8752, 0.7906, 0.7336], ["In", 0.9733, 0.134, 0.8266], ["Hf", 0.0136, 0.7332, 0.7123], ["Hf", 0.7638, 0.2536, 0.8243], ["O", 0.7003, 0.1202, 0.908], ["O", 0.2112, 0.8054, 0.697], ["Hf", 0.9314, 0.1319, 0.7086], ["O", 0.8668, 0.4689, 0.8933], ["O", 0.4948, 0.3601, 0.6785], ["N", 0.0098, 0.506, 0.9555], ["Hf", 0.691, 0.4868, 0.8795], ["O", 0.1932, 0.6383, 0.8995], ["O", 0.1481, 0.325, 0.6278], ["In", 0.6804, 0.0455, 0.7676], ["In", 0.9697, 0.6833, 0.8244], ["O", 0.5141, 0.4946, 0.9622], ["O", 0.1399, 0.8817, 0.7425], ["O", 0.2989, 0.0767, 0.6834], ["N", 0.807, 0.6539, 0.6335], ["O", 0.3406, 0.1693, 0.9607], ["In", 0.6553, 0.4753, 0.8158], ["Hf", 0.1569, 0.9701, 0.6513], ["O", 0.7045, 0.2472, 0.754], ["In", 0.4498, 0.5029, 0.7703], ["Hf", 0.4916, 0.1331, 0.8712], ["Hf", 0.3946, 0.9877, 0.7085], ["O", 0.5888, 0.8297, 0.9079], ["O", 0.1715, 0.3492, 0.9609], ["Hf", 0.6883, 0.5165, 0.6661], ["O", 0.1233, 0.2545, 0.6885], ["N", 0.999, 0.9799, 0.6313], ["Hf", 0.8322, 0.8423, 0.6533], ["O", 0.0977, 0.6265, 0.8466], ["O", 0.323, 0.064, 0.7884], ["In", 0.6378, 0.9829, 0.9427], ["O", 0.0209, 0.0166, 0.9592], ["O", 0.8823, 0.9822, 0.9007], ["N", 0.3174, 0.1298, 0.6293], ["O", 0.8352, 0.446, 0.8017], ["In", 0.4422, 0.6321, 0.8789], ["O", 0.3435, 0.9887, 0.9015], ["O", 0.587, 0.1219, 0.8015], ["O", 0.0363, 0.794, 0.905], ["In", 0.4788, 0.9079, 0.8236], ["Hf", 0.4841, 0.1921, 0.6539], ["In", 0.9759, 0.6681, 0.9413], ["Hf", 0.0541, 0.3548, 0.6582], ["In", 0.3025, 0.7369, 0.661], ["O", 0.6936, 0.884, 0.6321], ["Hf", 0.7036, 0.7881, 0.7196], ["O", 0.5534, 0.6619, 0.7432], ["O", 0.965, 0.5775, 0.7412], ["O", 0.5348, 0.0491, 0.6318], ["In", 0.0129, 0.1627, 0.9359], ["In", 0.2024, 0.5459, 0.8155], ["O", 0.3974, 0.548, 0.9178], ["Hf", 0.7122, 0.979, 0.881], ["O", 0.5554, 0.5927, 0.8085], ["O", 0.8334, 0.9435, 0.8484], ["N", 0.1664, 0.8011, 0.6338], ["O", 0.4007, 0.2073, 0.8467], ["Hf", 0.0068, 0.9303, 0.7646], ["O", 0.5097, 0.4878, 0.865], ["O", 0.6224, 0.8901, 0.7983], ["O", 0.5611, 0.8031, 0.8529], ["Hf", 0.9034, 0.4052, 0.7605], ["O", 0.6681, 0.3421, 0.8483], ["O", 0.8662, 0.203, 0.6739], ["In", 0.2244, 0.0296, 0.8274]]}, "definitions": "The barrier for holes is the channel's valence edge less the insulator's, and that for electrons is the insulator's conduction edge less the channel's. By our own rule, the glass's valence edge passes over one filled level for every 20 anions, which in oxides usually puts it 0.2 to 0.7 eV under the highest, and with nitrogen can put it further. Its conduction edge passes over up to as many empty levels that are spread over fewer than ten atoms.", "run_times": ["r²SCAN and HSE06 on the channel's crystal (4 atoms): 11 s on 16 vCPUs (Intel Xeon).", "melt, quench and vibrations of the glass with PET-MAD, 6 runs (112 atoms): 1,562 to 2,369 s each on 4 vCPUs (AMD EPYC, Intel Xeon).", "r²SCAN relaxation of the glass in the DFT code, 6 runs (112 atoms): 341 to 787 s each on 16 vCPUs (Intel Xeon).", "levels of the glass in the DFT code, once with HSE06 and twice with dielectric-dependent PBE0, 6 runs (112 atoms): 690 to 1,390 s each on 16 vCPUs (Intel Xeon).", "melt and quench of the insulator on the channel with PET-MAD, 10 runs (294 atoms): 1,203 to 3,436 s each on 16 vCPUs (AMD EPYC).", "r²SCAN relaxation of the stack in the DFT code, 10 runs (384 atoms): 500 to 1,212 s each on 16 vCPUs (Intel Xeon)."]}